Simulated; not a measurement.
{"property": "hyperfine couplings of a paramagnetic defect, as ESR and ENDOR would see them", "host": "monoclinic ZrO₂", "formula": "ZrO2", "defect": "Hf on a site of Zr next to an interstitial O", "symbol": "Hf_Zr–O_i", "charge": -1, "spin_S": "1/2", "method": "Every coupling is calculated by DFT, and not measured, in the plane-wave PAW program VASP 6.6.1 (a patched build), with the tensors as in Szász, Hornos, Marsman and Gali (Phys. Rev. B 88, 075202). Each is under its method's name: the screened hybrid HSE06; DD-PBE0, an unscreened hybrid with a share of 1/ε∞ = 0.206 of exact exchange (with ε∞ from r²SCAN in our DFT code); the meta-GGA r²SCAN; or the GGA PBEsol. With less exact exchange a trapped carrier tends to spread further. The cell has 144 sites, on r²SCAN's lattice from our DFT code, with the Γ point alone, a cutoff of 400 eV and the PAW files Hf_sv, O and Zr_sv_GW. The starting structure and the spin came from an earlier search over sites, shapes and spins, in r²SCAN and HSE06 in our DFT code. HSE06 relaxed it at that spin, aiming at forces under 0.05 eV/Å. Each method was then made self-consistent at that one structure and spin, from HSE06's orbitals. The contact term includes VASP's perturbative term for the core's polarisation at O, which VASP finds with a GGA's potential in every method. It leaves out the frozen core's polarisation at Hf and Zr. No quadrupole coupling is given for Hf, as the field gradient there depends too much on the PAW file or on spin–orbit coupling. The calculation is scalar-relativistic, with no spin–orbit coupling, and so has no g shift and no orbital term. It has no vibrations either. Nuclear spins, moments and abundances are from EasySpin's table, after Stone (IAEA INDC(NDS)-0658 and 0650).", "lab_check": "For nuclei other than transition-metal guests' own, the method passed its check against 73 measured couplings of 45 centres: HSE06's median error in a coupling's size was 7%, with 65 within 30%. DD-PBE0's was 7%, r²SCAN's 10% and PBEsol's 19%. HSE06's median error in 16 measured quadrupole couplings' sizes was 8%, and 58 of 71 centres had the point group of their source's model. Signs weren't checked, and many of the measured values were read from abstracts or from others' tables. Another 8 measured centres have no finished calculation.", "known_error": "In tests in HSE06 on a few centres, the largest coupling of the atom with the most spin changed by up to 7% in a cell twice as large (5 centres, in SiC, AlN, Si₃N₄ and HfO₂), by up to 3% with a higher cutoff and finer grids (9 centres), and by under 1% when relaxed further (10). In the first two of those tests, weaker couplings changed by up to 11% and 6%. All of those were at the Γ point. For five more centres in smaller cells of InGaZnO₄, In₂O₃ and ZnO, three of them at a mean-value point, the higher cutoff and finer grids changed none by over 4%. In narrower gaps the spin reaches further, and the errors are larger: for Se⁺ in Si, in PBEsol, 512 sites on a mesh changed the nearest Si's coupling by about 20%, and a weaker one by over a factor of two. Each PAW file was tested on a few small radicals or free ions, against all-electron X2C in PySCF in the same functional, with the coupling's operator by our own code. Each isotope below has VASP's error in a for the worst test with s-like spin, and for the worst with pure p or d spin, whose a comes from polarisation alone, where there was such a test. Those errors are percentages of the all-electron HSE06 value, and a positive one lies on the side away from zero. With p or d spin, much of r²SCAN's and PBEsol's difference from HSE06 in a is this error in the core's treatment, so b and the atoms' spins compare the functionals more fairly. The field gradients weren't tested in that way. Quadrupole couplings of B, Zn, Ga, Ge and In may be somewhat off. Searching 61 defects again, with three times the random moves, found a lower state at 7 of their 183 stable charges (4%).", "definitions": "Couplings are for H = S·A·I, with the state's whole spin S, and include the sign of the isotope's magnetic moment. The isotropic part a is the contact term. The axial part b is half of the dipolar principal value of largest size, so an axial tensor has a + 2b along its axis and a − b across it. At g = 2, 28.0 MHz splits a line by 1 mT. Vzz is the electric field gradient's principal value of largest size, and η is |Vxx − Vyy|/|Vzz|. In the methods other than HSE06, b and Vzz are from the principal values whose axes lie nearest to HSE06's. An atom's spin is the net spin, in electrons, of all the space that is nearer to it than to any other atom, so a vacancy's is shared among its neighbours. The parts by angular momentum are those within its PAW sphere, which misses much of a diffuse orbital and can take in some of a neighbour's. Places are in Å from the defect's middle. They and the axes are in the Cartesian frame of the primitive cell below. A small v is a vacancy.", "notes": ["In the search this charge was never the lowest, at any Fermi level in the gap, so it would be seen only out of equilibrium, as after light or irradiation.", "A small a of Zr is rough, and wasn't used in finding the point group. The couplings were calculated with VASP's fine grid doubled. "], "structure_in_HSE06": {"in_words": "One O lies between the sites, with 5 O at 2.04 to 2.64 Å and 3 Zr at 2.11 to 2.35 Å. One Hf lies on a 7-fold site of Zr, with 7 O at 2.05 to 2.26 Å. Those two atoms are 3.23 Å apart.", "atoms_as_element_x_y_z_spin": ["O 0.82 1.22 0.66 0.60", "Hf -0.82 -1.22 -0.66 -0.01", "O 1.08 -0.37 -0.59 0.38", "O 0.35 -2.76 -1.34 0.02", "Zr 2.07 1.48 -1.02 -0.02", "O -0.03 -1.85 1.21 0.00", "O -2.36 -2.31 0.35 0.00", "O -1.44 0.32 -2.01 0.00", "O -1.92 -2.21 -2.27 0.00", "Zr 1.62 -0.64 1.54 -0.01", "O -1.88 0.33 0.60 0.00", "O 0.29 0.37 2.76 0.01", "Zr -1.03 1.79 1.98 0.00", "O -0.05 3.47 1.32 0.03", "O 0.44 2.68 -1.45 0.00", "O 3.32 0.37 0.60 0.00", "O 2.85 2.97 0.36 0.00"]}, "spin_on_all_atoms_by_element": {"HSE06": {"Hf": -0.01, "O": 1.04, "Zr": -0.04}, "DD-PBE0": {"Hf": -0.01, "O": 1.04, "Zr": -0.04}, "r²SCAN": {"Hf": -0.01, "O": 1.04, "Zr": -0.04}, "PBEsol": {"Hf": 0.0, "O": 1.03, "Zr": -0.02}}, "isotopes": {"¹⁷O": {"I": "5/2", "γ/2π_MHz/T": -5.774, "Q_barn": -0.0256, "natural_abundance_percent": 0.038, "tests_on_radicals": {"with s-like spin": {"all_electron_a_in_HSE06_MHz": -275, "VASP's_error_percent": {"HSE06": 3, "r²SCAN": 15, "PBEsol": 6}}, "with pure p spin": {"all_electron_a_in_HSE06_MHz": -58.8, "VASP's_error_percent": {"HSE06": 5, "r²SCAN": 69, "PBEsol": 19}}, "VASP's_error_in_b_in_HSE06_percent": 2}}, "¹⁷⁷Hf": {"I": "7/2", "γ/2π_MHz/T": 1.728, "Q_barn": 3.37, "natural_abundance_percent": 18.6, "tests_on_radicals": {"with pure d spin": "none", "with s-like spin": {"all_electron_a_in_HSE06_MHz": 511, "VASP's_error_percent": {"HSE06": 10, "r²SCAN": 10, "PBEsol": 12}}, "VASP's_error_in_b_in_HSE06_percent": -7}}, "⁹¹Zr": {"I": "5/2", "γ/2π_MHz/T": -3.975, "Q_barn": -0.176, "natural_abundance_percent": 11.22, "tests_on_radicals": {"with pure d spin": {"all_electron_a_in_HSE06_MHz": 241, "VASP's_error_percent": {"HSE06": 16, "r²SCAN": 58}}, "with s-like spin": {"all_electron_a_in_HSE06_MHz": -255, "VASP's_error_percent": {"HSE06": -12, "r²SCAN": -9, "PBEsol": -10}}, "VASP's_error_in_b_in_HSE06_percent": 0}}}, "about_the_shells": "No symmetry was imposed on the runs. The approximate point group has those of the crystal's operations that keep the nearby atoms within 0.07 Å (0.2 Å in a flexible network, if its bonds match), and the main spins and their couplings within 15%, in HSE06 or on a mesh if one was run. Spins and tensors are averaged over it, since the supercell and its k-point often have less symmetry than the defect. Where they split like nuclei by more than that, the group found is too low. A shell is the nuclei of one element that lie about as far from the defect's middle and whose principal values match within about 5% of the largest, by symmetry or by chance. Its values are their mean, and its place, neighbours and axis are those of one of them. Only the defect's own atoms, those with the most spin and the most strongly coupled are given, and none that lies nearly as close to the defect's image in the next cell. The values are for one frozen structure, whose spin can be gathered on fewer atoms than ESR finds. A real centre that hops or tunnels between like distortions shows their average, and one on another of the host's sites may differ.", "approximate_point_group": "C1", "shells": [{"nucleus": "¹⁷O", "count": 1, "role": "the defect's own and the one with the most spin in HSE06", "place_Å": "0.82 1.22 0.66", "neighbours": "2 O at 2.04 to 2.33 Å and 3 Zr at 2.11 to 2.35 Å", "spin_on_each_atom": {"HSE06": 0.603, "DD-PBE0": 0.592, "r²SCAN": 0.577, "PBEsol": 0.532}, "spin_in_its_sphere_in_HSE06": {"s": 0.011, "p": 0.519}, "isotropic_a_MHz": {"HSE06": -56.3, "DD-PBE0": -51.5, "r²SCAN": -87.5, "PBEsol": -36.2}, "core's_part_of_a_in_HSE06_MHz": 85.4, "axial_b_MHz": {"HSE06": -97.3, "DD-PBE0": -95.7, "r²SCAN": -93.4, "PBEsol": -83.8}, "principal_values_in_HSE06_MHz": [-251, 41.4, 40.6], "axis_of_b_in_HSE06": "0.16 0.78 0.61", "quadrupole_coupling_eQVzz/h_MHz": {"HSE06": -8.68, "DD-PBE0": -8.46, "r²SCAN": -8.07, "PBEsol": -6.99}, "η_in_HSE06": 0.25}, {"nucleus": "¹⁷⁷Hf", "count": 1, "role": "the defect's own", "place_Å": "-0.82 -1.22 -0.66", "from_the_nearest_atom_with_the_most_spin_Å": 3.23, "neighbours": "7 O at 2.05 to 2.26 Å", "spin_on_each_atom": {"HSE06": -0.005, "DD-PBE0": -0.005, "r²SCAN": -0.005, "PBEsol": -0.003}, "spin_in_its_sphere_in_HSE06": {"d": -0.005}, "isotropic_a_MHz": {"HSE06": -10.5, "DD-PBE0": -10.2, "r²SCAN": -11.1, "PBEsol": -9.63}, "axial_b_MHz": {"HSE06": -0.38, "DD-PBE0": -0.37, "r²SCAN": -0.38, "PBEsol": -0.32}, "principal_values_in_HSE06_MHz": [-11.3, -10.2, -10.1], "axis_of_b_in_HSE06": "0.76 0.65 -0.01"}, {"nucleus": "¹⁷O", "count": 1, "place_Å": "1.08 -0.37 -0.59", "from_the_nearest_atom_with_the_most_spin_Å": 2.04, "neighbours": "1 O at 2.04 Å, 1 Hf at 2.08 Å and 2 Zr at 2.15 to 2.21 Å", "spin_on_each_atom": {"HSE06": 0.38, "DD-PBE0": 0.382, "r²SCAN": 0.38, "PBEsol": 0.379}, "spin_in_its_sphere_in_HSE06": {"s": 0.009, "p": 0.332}, "isotropic_a_MHz": {"HSE06": -54.7, "DD-PBE0": -50.7, "r²SCAN": -71.5, "PBEsol": -36.4}, "core's_part_of_a_in_HSE06_MHz": 55.8, "axial_b_MHz": {"HSE06": -64.1, "DD-PBE0": -64.1, "r²SCAN": -63.6, "PBEsol": -60.8}, "principal_values_in_HSE06_MHz": [-183, 9.83, 8.99], "axis_of_b_in_HSE06": "-0.30 0.77 0.56", "quadrupole_coupling_eQVzz/h_MHz": {"HSE06": -4.03, "DD-PBE0": -4.07, "r²SCAN": -4.01, "PBEsol": -3.92}, "η_in_HSE06": 0.35}, {"nucleus": "¹⁷O", "count": 1, "place_Å": "-0.05 3.47 1.32", "from_the_nearest_atom_with_the_most_spin_Å": 2.51, "neighbours": "3 Zr at 2.05 to 2.16 Å", "spin_on_each_atom": {"HSE06": 0.033, "DD-PBE0": 0.034, "r²SCAN": 0.039, "PBEsol": 0.046}, "spin_in_its_sphere_in_HSE06": {"s": 0.001, "p": 0.029}, "isotropic_a_MHz": {"HSE06": -8.52, "DD-PBE0": -8.19, "r²SCAN": -10.5, "PBEsol": -6.73}, "core's_part_of_a_in_HSE06_MHz": 4.75, "axial_b_MHz": {"HSE06": -5.95, "DD-PBE0": -6.11, "r²SCAN": -6.91, "PBEsol": -7.46}, "principal_values_in_HSE06_MHz": [-20.4, -2.62, -2.53], "axis_of_b_in_HSE06": "-0.54 0.81 0.21", "quadrupole_coupling_eQVzz/h_MHz": {"HSE06": 0.94, "DD-PBE0": 0.88, "r²SCAN": 0.74, "PBEsol": 0.65}, "η_in_HSE06": 0.98}, {"nucleus": "⁹¹Zr", "count": 1, "place_Å": "2.07 1.48 -1.02", "from_the_nearest_atom_with_the_most_spin_Å": 2.11, "neighbours": "8 O at 2.07 to 2.33 Å", "spin_on_each_atom": {"HSE06": -0.018, "DD-PBE0": -0.017, "r²SCAN": -0.017, "PBEsol": -0.013}, "spin_in_its_sphere_in_HSE06": {"s": -0.004, "p": -0.001, "d": -0.014}, "isotropic_a_MHz": {"HSE06": 15.4, "DD-PBE0": 14.9, "r²SCAN": 14.1, "PBEsol": 11.9}, "axial_b_MHz": {"HSE06": 0.37, "DD-PBE0": 0.34, "r²SCAN": 0.35, "PBEsol": 0.3}, "principal_values_in_HSE06_MHz": [16.2, 15.4, 14.7], "quadrupole_coupling_eQVzz/h_MHz": {"HSE06": 25.4, "DD-PBE0": 25.5, "r²SCAN": 25.0, "PBEsol": 25.4}, "η_in_HSE06": 0.18}, {"nucleus": "⁹¹Zr", "count": 1, "place_Å": "1.62 -0.64 1.54", "from_the_nearest_atom_with_the_most_spin_Å": 2.21, "neighbours": "8 O at 2.07 to 2.36 Å", "spin_on_each_atom": {"HSE06": -0.015, "DD-PBE0": -0.014, "r²SCAN": -0.013, "PBEsol": -0.01}, "spin_in_its_sphere_in_HSE06": {"s": -0.003, "p": -0.001, "d": -0.01}, "isotropic_a_MHz": {"HSE06": 12.6, "DD-PBE0": 11.8, "r²SCAN": 11.1, "PBEsol": 9.74}, "axial_b_MHz": {"HSE06": 0.49, "DD-PBE0": 0.45, "r²SCAN": 0.46, "PBEsol": 0.32}, "principal_values_in_HSE06_MHz": [13.6, 12.5, 11.8], "axis_of_b_in_HSE06": "0.48 -0.29 0.83", "quadrupole_coupling_eQVzz/h_MHz": {"HSE06": 16.2, "DD-PBE0": 16.1, "r²SCAN": 15.4, "PBEsol": 15.3}, "η_in_HSE06": 0.33}, {"nucleus": "¹⁷O", "count": 1, "place_Å": "0.35 -2.76 -1.34", "from_the_nearest_atom_with_the_most_spin_Å": 4.48, "neighbours": "1 Hf at 2.05 Å and 2 Zr at 2.07 to 2.12 Å", "spin_on_each_atom": {"HSE06": 0.017, "DD-PBE0": 0.018, "r²SCAN": 0.022, "PBEsol": 0.028}, "spin_in_its_sphere_in_HSE06": {"s": 0.001, "p": 0.014}, "isotropic_a_MHz": {"HSE06": -5.2, "DD-PBE0": -5.19, "r²SCAN": -6.84, "PBEsol": -5.07}, "core's_part_of_a_in_HSE06_MHz": 2.4, "axial_b_MHz": {"HSE06": -3.03, "DD-PBE0": -3.2, "r²SCAN": -3.8, "PBEsol": -4.42}, "principal_values_in_HSE06_MHz": [-11.3, -2.24, -2.09], "axis_of_b_in_HSE06": "0.47 0.88 0.06", "quadrupole_coupling_eQVzz/h_MHz": {"HSE06": -0.87, "DD-PBE0": -0.83, "r²SCAN": -0.71, "PBEsol": -0.65}, "η_in_HSE06": 0.54}, {"nucleus": "⁹¹Zr", "count": 1, "place_Å": "-1.03 1.79 1.98", "from_the_nearest_atom_with_the_most_spin_Å": 2.35, "neighbours": "8 O at 2.06 to 2.37 Å", "spin_on_each_atom": {"HSE06": -0.005, "DD-PBE0": -0.005, "r²SCAN": -0.005, "PBEsol": -0.004}, "spin_in_its_sphere_in_HSE06": {"s": -0.001, "d": -0.004}, "isotropic_a_MHz": {"HSE06": 4.31, "DD-PBE0": 4.26, "r²SCAN": 4.63, "PBEsol": 4.34}, "axial_b_MHz": {"HSE06": -0.39, "DD-PBE0": -0.39, "r²SCAN": -0.35, "PBEsol": -0.35}, "principal_values_in_HSE06_MHz": [4.86, 4.53, 3.54], "axis_of_b_in_HSE06": "0.94 -0.29 -0.15", "quadrupole_coupling_eQVzz/h_MHz": {"HSE06": -33.6, "DD-PBE0": -33.4, "r²SCAN": -32.6, "PBEsol": -31.8}, "η_in_HSE06": 0.81}], "agreement_between_methods": {"about": "Each is against HSE06. The overlap is 1 − Σ|s − s′|/Σ(|s| + |s′|) over all atoms, and is 1 where their spins are the same. The counts and the mean are over the shells above that have a principal value of 5 MHz or more in HSE06, and the mean is of the changes' sizes, in the principal value whose axis lies nearest to that of HSE06's largest. DD-PBE0 has nearly HSE06's share of exact exchange in this host, so their agreement is little test.", "DD-PBE0": {"overlap_of_the_atoms'_spins": 0.99, "shells_with_the_same_sign_of_a": "7 of 7", "same_strongest_shell": true, "mean_change_in_the_largest_principal_value_percent": 3}, "r²SCAN": {"overlap_of_the_atoms'_spins": 0.98, "shells_with_the_same_sign_of_a": "7 of 7", "same_strongest_shell": true, "mean_change_in_the_largest_principal_value_percent": 13}, "PBEsol": {"overlap_of_the_atoms'_spins": 0.93, "shells_with_the_same_sign_of_a": "7 of 7", "same_strongest_shell": true, "mean_change_in_the_largest_principal_value_percent": 17}}, "host_crystal": {"space_group": "P2_1/c", "primitive_cell_Å": ["5.1534 0.0000 -0.0098", "0.0000 5.2249 0.0000", "-0.8617 0.0000 5.2606"], "supercell_matrix": [[-1, -2, -1], [1, -2, 1], [-2, 1, 1]], "nearest_image_Å": 12.5}, "run_times": ["a rough start in PBEsol or PBEsol+U, an HSE06 relaxation, and the couplings in HSE06 and then in the three other methods, in VASP (145 atoms): 9,932 s on 16 vCPUs (AMD EPYC)."]}